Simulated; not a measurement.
{"formula": "Ag3SbS4", "space_group": "I-42m", "property": "point defect", "of": {"defect": "Ag vacancy", "site": ["Ag", "2a", 0, 0, 0]}, "method": {"name": "r²SCAN supercell at one k-point, searched from several starting structures in PBEsol, corrected for its size, and set against HSE06's band edges", "program": "VASP 6.6.1, with our DFT code for the band edges and the permittivity, and pydefect 0.10.1 for the correction"}, "notes": ["The remaining notes are on the crystal's structure and ground state.", "r²SCAN puts Cu's and Ag's filled d levels too high, so such a compound's gap is typically 0.6 to 1.1 eV too narrow, and can close."], "caution": "Some of these results are doubtful; see the notes after them.", "structure": {"cell": {"a": 5.813, "c": 11.484}, "sites": [["Ag", "2a", 0, 0, 0], ["Ag", "4d", 0, 0.5, 0.25], ["Sb", "2b", 0, 0, 0.5], ["S", "8i", 0.2356, 0.2356, 0.3796]], "relaxed_in": "r²SCAN", "starting_structure": "a calculated one from the Open Quantum Materials Database"}, "values": {"host_band_gap_eV": 1.16, "stable_charges": [0, -1], "transition_levels": [{"charges": "0/-1", "above_valence_band_eV": 0.08, "below_conduction_band_eV": 1.08, "kind": "shallow acceptor"}], "formation_energy_with_fermi_level_at_valence_band_top_eV": {"0": 1.19, "-1": 1.26}, "formation_energy_with_fermi_level_in_mid_gap_eV": 0.68, "growth_for_these_energies": {"favours_the_defect": "most", "chemical_potentials_from_elements_at_0_K_eV": {"Ag": -0.23}, "in_equilibrium_with": ["the phases into which the crystal would decompose, in its place", "solid AgS₂ (structure by analogy)", "solid AgSbS₂ from the Materials Project", "solid Ag₃SbS₃ from the Materials Project"]}}, "ground_state": {"method": "r²SCAN", "program": "our DFT code", "energy_above_hull_meV_per_atom": 14, "magnetic_order": "none"}, "notes_on_the_results": {"notes": ["Charges from +1 to −1 were calculated, in a supercell of 48 atoms whose images lie 10.8 Å apart. There, at one mean-value k-point, away from Γ, VASP relaxed seven defect structures with PBEsol, and then, with r²SCAN, the best at each charge that the defect held. A relaxation stops, often at its first step in the second functional, once it is predicted to gain under 4 meV more in the first or 8 meV in the second, and that gain is counted. One that runs out of steps may have up to 50 meV left. The size correction (after Kumagai and Oba) uses a static permittivity taken as 10.1 to 10.8 by axis. In our DFT code's perturbation theory with r²SCAN a polar vibration is too near zero in frequency to fix the permittivity, and that vibration is taken as real and very soft. That functional gives this crystal a direct gap of only 0.50 eV, so the permittivity is a rough one, from a coarse k-mesh that avoids the points of high symmetry. Of two sites it is on the one that is lowest at a charge of −1, by 0.08 eV in PBEsol. Its other charges were started only there, and on another site its levels may differ.", "Aligned by the mean electrostatic potential, HSE06's valence-band top lies 0.46 eV below r²SCAN's, and its conduction-band bottom 0.22 eV above r²SCAN's, whose gap is 0.48 eV with the supercell's settings. These values leave out spin–orbit coupling, which narrows the ground state's gap by 0.04 eV. Unless it is said below, a deep level stays put while those edges move, so its depth changes by that edge's shift.", "The level (0/−1) is shallow: no deeper state of its hole was found by a search that began in PBEsol, and a hydrogen-like model with a calculated band mass of 0.63 free-electron masses binds it by roughly 0.076 eV.", "At a charge of −1, its 4 nearest S (at first 2.58 Å away) move about 0.05 Å inwards.", "These energies put the crystal 14 meV per atom above its competing phases of other formulas, which is within the functional's error, so it is taken as level with them, which narrows the chemical potentials' range or fixes them.", "Another form of this crystal is 5 meV per atom lower, so this one may be unstable to a distortion that this supercell can't hold."], "on_the_method": {"known_error": "This sort of defect wasn't checked systematically, but donors' levels deeper than 0.1 eV were 0.4 eV from measured ones on average, and anion vacancies' 0.6 eV; formation energies were 0.5 eV off for Schottky and Frenkel pairs, nearly all in halides, and a like calculation of neutral oxygen vacancies was 0.8 eV off."}}, "run_times": {"this_property": ["Our DFT code, HSE06 single point with band energies (8 atoms, 75 k-points, bands at 4 k-points): 71 s on 16 vCPUs (AMD EPYC).", "Our DFT code, r²SCAN single point with band energies (8 atoms, 5×5×5 k-mesh, bands at 4 k-points): 10 s on 4 vCPUs (AMD EPYC).", "Our DFT code, r²SCAN DFPT permittivity and Born charges with their ground state (8 atoms, 75 k-points): 9.6 min on 4 vCPUs (AMD EPYC).", "Our DFT code, r²SCAN DFPT Γ-point phonons with their ground state (8 atoms, 75 k-points): 8.2 min on 16 vCPUs (AMD EPYC).", "pydefect, finite-size charge corrections, 6 runs: 2 to 3 s each on 4 vCPUs (AMD EPYC), summing to 15 s.", "Its runs, timed or not, include those on the perfect crystal, and any on an element, but not those behind its hull of competing phases."]}}